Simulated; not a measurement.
{"formula": "NaAg3O2", "space_group": "Ibam", "property": "effective masses", "method": {"name": "r²SCAN without spin–orbit coupling or phonons, as the bare bands' conductivity masses, averaged over each edge's carriers at 300 K", "program": "The DFT code and BoltzTraP2 26.3.1"}, "notes": ["A carrier's mass is the harmonic mean over directions.", "The distance to the next band is the least at one k-point, among the states within 0.1 eV of the edge.", "The remaining notes are on the crystal's structure and ground state.", "r²SCAN puts Cu's and Ag's filled d levels too high, so such a compound's gap is typically 0.8 to 1.5 eV too narrow, and can close."], "caution": "Some of these results are doubtful; see the notes after them.", "structure": {"cell": {"a": 6.115, "b": 10.451, "c": 5.953}, "sites": [["Na", "4a", 0, 0, 0.25], ["Ag", "4d", 0.5, 0, 0], ["Ag", "8e", 0.25, 0.25, 0.25], ["O", "8j", 0.2107, 0.1103, 0]], "relaxed_in": "r²SCAN", "starting_structure": "a measured one from the Crystallography Open Database"}, "values": {"electron_mass_mₑ": 1.1, "electron_masses_by_direction_mₑ": {"along c": 0.84, "along b": 1.1, "along a": 1.3}, "electron_density_of_states_mass_mₑ": 1.1, "effective_density_of_conduction_states_at_300_K_per_cm3": 2.9e+19, "conduction_bottom_at": "Γ", "distance_to_the_next_conduction_band_eV": 1.14, "hole_mass_mₑ": 1.1, "hole_masses_by_direction_mₑ": {"along c": 0.75, "along a": 0.84, "along b": 5.1}, "hole_density_of_states_mass_mₑ": 1.4, "effective_density_of_valence_states_at_300_K_per_cm3": 4.1e+19, "valence_top_at": "Γ", "distance_to_the_next_valence_band_eV": 0.03}, "ground_state": {"method": "r²SCAN", "program": "dft", "energy_above_hull_meV_per_atom": 0, "magnetic_order": "none"}, "notes_on_the_results": {"notes": ["The gap of these bands, 0.94 eV, is well under HSE06's with spin–orbit coupling, 1.75, so their edges may be other states than the real ones, or have other shapes."], "on_the_method": {"known_error": "These bands' gap is far from HSE06's, which our tests don't cover, and a light band's mass can then be off by a factor of two or more."}}, "run_times": {"this_property": ["r²SCAN single point with band energies, 2 runs (12 atoms, 128 k-points): 14 s (bands at 41 k-points) and 19 s (bands at 54 k-points) on 4 vCPUs (AMD EPYC).", "r²SCAN single point with band energies, 4 runs (12 atoms, 128 k-points): from 9 s (bands at 149 k-points) to 13 s (bands at 320 k-points) on 16 vCPUs (AMD EPYC), summing to 44 s.", "BoltzTraP2, band interpolation and Boltzmann transport (12 atoms, 4 bands, 477 irreducible k-points): 15 s on 4 vCPUs (AMD EPYC).", "Together these used 15 vCPU-minutes."]}}